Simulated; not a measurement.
{"film": "amorphous Ga–Zn oxide (Ga:Zn = 1:1)", "defect": "one added F", "series": "Added F atoms in amorphous Ga–Zn oxide (Ga:Zn = 1:1), from site to site", "method": "Plane-wave PAW DFT in our DFT code, at the one k-point (¼, ¼, ¼) and at the film's own fixed lattice. r²SCAN found the structures, with the middle of a smooth cutoff at 330 eV in the searches and then at 540 eV. HSE06, DD-PBE0 and HISS are single points at those structures, at 510 eV. DD-PBE0 has 1/ε∞ = 0.306 of exact exchange, by the film's calculated ε∞, and HISS is a double range-separated hybrid. An even number of electrons was relaxed without spin, and then tested for a lower magnetic state in r²SCAN, but not in the hybrids. \"HSE06, relaxed\" is no single point, but has each structure converged again in HSE06. At each charge DFT relaxed starting structures about the site. Where a first round of those gave a form of the wanted sort, with an even number of electrons, a learned potential proposed more. The lowest form of that sort was taken, which needn't be the lowest in the cell. Where hops were searched, it then settled, step by step, into any lower minimum that it reaches with its charge kept, either over less than 0.2 eV or, if that minimum is no hop away, by a way no higher than its lowest hop. The film wasn't annealed about it. Only the ion F⁻ was searched, between the film's atoms or in the place of an O that it pushes out. The first starts lay within about 3.5 Å of the chosen O, and were followed wherever they relaxed to. A formation energy has the Fermi level at the same method's conduction edge, counts F from ½F₂ at rest, and has Kumagai and Oba's correction for a charge's images. The edges are from a 2×2×2 mesh through Γ. Electrons that spread over more than a quarter of the atoms are the band's, and give no value. Atoms' charges and spins, lengths and harmonic wavenumbers are r²SCAN's, the last with all but the defect's own atoms held. A free energy adds the ideal gases, those atoms' modes and an O₂'s spin states, less the chosen O's three modes for each O of the film that those atoms include or replace, and no other change in the film's vibrations or edges. To see whether the glass itself had relaxed, each of r²SCAN's forms was undone and relaxed, which can miss a gain. A form one hop away wasn't, and may include one. It's the end of a hop that was recorded, and others may end lower. In, Ga and Zn count as bonded to O, F or N within 2.65, 2.35 and 2.5 Å, and to Cl within 0.35 more. Two anions are bonded within 2.1 Å, or 2.3 with Cl. A metal's count of O leaves out an added O₂. Its bond to O is broken or made if it passes that length by 0.15 Å on both sides. Coordinates are in Å from the middle of the defect's anions, or from the O that has most of a lone hole, as are a form's distances to the chosen site and to other forms. The film's change leaves out any atom that is added or taken out, with its bonds.", "film's_making": "The film is modelled by 8 cubic, periodic and stoichiometric cells of 162 atoms, with no surface and no hydrogen of their own. A learned potential cooled each from a melt, at 10 K/ps from 1,900 to 700 K, at no pressure. r²SCAN relaxed the cells to zero pressure, though a cube keeps a shear stress of about 1 GPa, and aged them: it put a vacancy (neutral, and +2) or a proton at each O, or a hydride beside each metal atom, relaxed, undid that and relaxed again, and kept any form that was over 0.04 eV lower with no O–O or metal–metal bond. A wider search can still find lower ones. A sputtered or ALD film isn't made so, and its structure may differ.", "known_errors": "At 30 sites of ten such defects in three compositions, r²SCAN's search was repeated with up to twice the starts and other random shakes. Of their 55 forms, 51 kept their energy within 0.05 eV. The other four differed by 0.3 to 0.5 eV (20 to 35% of r²SCAN's mean gap), two each way, so a search can miss a lower form. In cells four times as large, relaxed again in r²SCAN at the lower cutoff and with no new search, 55 formation energies moved by 0.13 eV, and 39 levels by 0.12 (root mean squares; both about 9% of that gap). Those of charged added O, of two holes and of two trapped electrons moved by up to 0.5. At the same structures, 16 r²SCAN levels differed in VASP by 0.04 eV, and 47 formation energies by 0.08 (root mean squares; 3 and 6% of that gap).", "lab_check": "No energy or level of this defect in an amorphous film was compared with a measurement, so those and their trends with composition are unchecked. In crystals, the enthalpies of making ZnF₂ and GaF₃ from their metals' oxides and F₂, with O₂ given off, were compared with measured ones, at 298 K and with r²SCAN's harmonic modes. HSE06's were 2.5% off (0.05 eV for each F; a root mean square), within our bar of 0.2 eV, r²SCAN's and DD-PBE0's 3%, and HISS's 6%. HSE06's gap of amorphous InGaZnO₄ is 21% under measured ones, and DD-PBE0's and HISS's are 8 to 9% over.", "cell": {"atoms": "Ga36 Zn36 O90", "side_Å": 12.64, "film's_density_g/cm³": 5.17}, "site": "cell 4, site 72, an O that was chosen at random, apart from its cell's others", "cell's_gap_eV": {"r²SCAN": 1.6, "HSE06": 2.83, "DD-PBE0": 4.1, "HISS": 3.76, "HSE06, relaxed": 2.86}, "calculated_static_permittivity_in_the_correction": 10.8, "charges": [{"charge": "−1", "starting_structures": "45", "it_is": "a fluoride ion", "its_anions": [{"atom": "F", "its_metals_(and_how_many_O_each_has)": "Ga at 1.85 Å (3 O), Zn at 2.06 Å (4 O)", "Bader_charge_e": -0.79}], "from_the_chosen_site_Å": 4.58, "film's_change": {"furthest_move": "Zn by 1.17 Å", "move_over_0.5_Å": "2 Zn, 1 Ga and 1 O", "bonds_broken": "2 Ga–O and 3 Zn–O", "bonds_made": "3 Zn–O"}, "atoms_within_3.5_Å_xyz": "F 0.00 0.00 0.00; Ga -1.29 0.84 -1.03; Zn 1.23 1.36 0.94; O 2.64 0.27 -0.10; O -1.40 -0.38 -2.32; O -0.50 2.27 1.56; O -2.70 1.06 0.10; O 1.60 0.11 2.47; Ga 2.50 -1.18 1.15; O -0.80 2.55 -1.61; O 1.25 -2.41 1.93; Ga 0.01 -3.28 0.79; O -1.74 -2.80 0.75; Zn 2.67 0.29 -2.06; O 1.13 0.90 -3.12; Zn 0.17 -0.81 -3.34", "its_own_atoms'_wavenumbers_cm⁻¹": [480, 274, 173], "formation_energy_eV": {"r²SCAN": -3.5, "HSE06": -3.52, "DD-PBE0": -4.11, "HISS": -4.08, "HSE06, relaxed": -3.53}, "of_which_the_images'_correction_in_r²SCAN_eV": 0.12, "to_add_for_a_free_energy_eV": {"against": "1 bar of F₂", "100 °C": 0.33}}], "note_on_the_runs": "A run of rough relaxations has up to four, with the time of all and the steps of the longest.", "run_times": ["rough r²SCAN relaxations of a search, in our DFT code, 13 runs (162 to 163 atoms): 124 to 1,405 s each on 4 vCPUs (AMD EPYC, Intel Xeon).", "relaxations with a learned potential, and not DFT (163 atoms): 8 s on one shared H100.", "r²SCAN relaxation and single point, in our DFT code (163 atoms): 522 s on 8 vCPUs (Intel Xeon).", "single points in HSE06, DD-PBE0, HISS, with the search for lower states, in our DFT code (163 atoms): 58 s on one H100.", "HSE06 relaxation and single point, in our DFT code (163 atoms): 22 s on one H100.", "r²SCAN force constants by finite differences, in our DFT code, 2 runs (162 to 163 atoms): 339 to 543 s each on 8 vCPUs (Intel Xeon).", "the molecule F₂ in each method, with its modes, in our DFT code (2 atoms): 326 s on 8 vCPUs (Intel Xeon).", "rough r²SCAN relaxations of a search, in our DFT code (162 atoms): 8 s on one H200.", "r²SCAN relaxation and single point, in our DFT code (162 atoms): 13 s on one H200.", "single points in HSE06, DD-PBE0, HISS, with the search for lower states, in our DFT code (162 atoms): 40 s on one H200.", "HSE06 relaxation and single point, in our DFT code (162 atoms): 18 s on one H200.", "single points in r²SCAN, HSE06, DD-PBE0, HISS, with the search for lower states, in our DFT code (162 atoms): 104 s on one H200.", "single points in HSE06, with the search for lower states, in our DFT code (162 atoms): 31 s on one H200."]}